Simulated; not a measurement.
{"formula": "Na2Sn(OH)6", "space_group": "R-3", "property": "surface energy and band edges", "of": {"face": "(1 0 -1 1)", "termination": "OH, with Na at 0.23 Å beneath it as cut"}, "method": {"name": "r²SCAN+rVV10 on a slab, with HSE06 for the band edges that are marked so", "program": "dft", "known_error": "In our tests on ten faces, ionisation energies were on average 0.4 eV off in HSE06 and 0.8 in r²SCAN, and up to 1.1 and 1.7 too low (MgO), and seven faces' affinities 0.3 and 0.4 eV off on average, and up to 0.9 and 1.2; the surface energy is untested."}, "notes": ["Layers, chains or molecules can stay where the learned potential left them, with forces under the limit, so the outer atoms' moves are unsure.", "The cut breaks 13.8 Na–O (2.36 to 2.37 Å) bonds per nm², for the two new faces together.", "The slab is bare and stoichiometric. A learned potential (PET-OMat) chose its cut and starting positions, from which r²SCAN+rVV10 relaxed it, with its middle held. A reconstruction may have been missed.", "The values leave out spin–orbit coupling.", "The remaining notes are on the crystal's structure and ground state.", "A real form can lie above another if it is made at high pressure or temperature. DFT can also misrank two forms, as r²SCAN puts rutile above anatase, and hcp Co above bcc.", "The gap in r²SCAN+rVV10 is typically 20 to 30% too narrow, by our tests."], "caution": "Some of these results are doubtful; see the notes after them.", "values": {"surface_energy_J_per_m2": 0.4, "ionisation_energy_eV": 5.56, "electron_affinity_eV": 1.37, "ionisation_energy_hse06_eV": 6.43, "electron_affinity_hse06_eV": 0.98, "gap_at_face_eV": 4.19, "tensile_surface_stress_averaged_over_directions_N_per_m": -0.1, "outer_atoms_move_out_from_slab_middle_A": {"O": -0.06, "H": 0.49}}, "structure": {"cell": {"a": 5.875, "c": 13.922}, "sites": [["Na", "6c", 0, 0, 0.333], ["Sn", "3a", 0, 0, 0], ["O", "18f", 0.0017, 0.296, 0.0813], ["H", "18f", 0.039, 0.2787, 0.1476]], "relaxed_in": "r²SCAN+rVV10", "starting_structure": "a measured one from the Crystallography Open Database", "slab": {"atoms": 75, "thickness_A": 23.9, "surface_cell": {"a": 5.75, "b": 5.75, "gamma": 118.5}}}, "ground_state": {"method": "r²SCAN+rVV10", "program": "dft", "energy_above_hull_meV_per_atom": 8, "magnetic_order": "none"}, "notes_on_the_results": {"notes": ["Relaxing moves H atoms by up to 1.1 Å, so the values are of a face that has rearranged, and may no longer end as it was cut.", "Hydrogen atoms well under the face turn as it relaxes, so a thicker slab may have a lower surface energy, and a thinner slab gives 0.42 J/m².", "The remaining notes are on the crystal's structure and ground state.", "The crystal lies 8 meV per atom above another structure of this formula, one from OQMD in space group P-3."]}, "run_times": {"this_property": ["The learned potential PET-OMat, first guess at the structure, which DFT may not use (15 atoms): 12 s on 4 vCPUs (Intel Xeon).", "The learned potential PET-OMat, screening and relaxations of candidate slabs, 3 runs (at most 128 atoms): from 2.3 min (1 face) to 12 min (13 faces) on 16 vCPUs (AMD EPYC), summing to 17 min.", "r²SCAN+rVV10 relaxation in a fixed cell, 6 runs (9 k-points, cell with vacuum): from 24 s (45 atoms, 8 steps) to 44 s (75 atoms, 9 steps) on 16 vCPUs (Intel Xeon), summing to 3.2 min.", "r²SCAN+rVV10 single point, 8 runs (cell with vacuum): from 8 s (45 atoms, 16 k-points) to 29 s (75 atoms, 16 k-points) on 16 vCPUs (Intel Xeon), summing to 2.3 min.", "r²SCAN+rVV10 single point, 3 runs: from 19 s (15 atoms, 96 k-points) to 25 s (45 atoms, 9 k-points, cell with vacuum) on 4 vCPUs (Intel Xeon), summing to 63 s.", "r²SCAN+rVV10 single point (15 atoms, 96 k-points): 11 s on 4 vCPUs (AMD EPYC).", "r²SCAN+rVV10 single point with band energies, 3 runs (75 atoms, 16 k-points, cell with vacuum): from 42 s (bands at 14 k-points) to 61 s (bands at 38 k-points) on 16 vCPUs (Intel Xeon), summing to 2.7 min.", "r²SCAN+rVV10 single point with band energies, 2 runs (15 atoms, bands at 1 k-point): 6 s (50 k-points) and 6 s (4×4×4 k-mesh) on 4 vCPUs (Intel Xeon).", "HSE06 single point with band energies (15 atoms, 50 k-points, bands at 1 k-point): 11 s on 16 vCPUs (AMD EPYC).", "HSE06 single point, 3 runs (45 atoms, 9 k-points, cell with vacuum): 32 to 63 s each on 16 vCPUs, summing to 2.2 min.", "Together these used 7.4 vCPU-hours.", "These runs were for 3 cuts of its faces together."]}}